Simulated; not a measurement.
{"formula": "BiSbTe3", "space_group": "P2/m", "property": "Mössbauer parameters", "of": {"nucleus": "121Sb"}, "method": {"name": "r²SCAN+rVV10", "program": "dft", "known_error": "In our tests its isomer shifts missed 16 measured ones by 0.5 mm/s on average, and its quadrupole couplings missed 83 measured ones of various elements, three of them Sb's, by 10% in the median."}, "notes": ["The parameters are for atoms at rest. Velocities are for the γ ray of 37.13 keV. The coupling is eQVzz, for the ground level's tabulated quadrupole moment Q of −543 mb (Stone, IAEA, INDC(NDS)-0833, 2021).", "The isomer shift is against InSb, from the density at the nucleus by a straight line that is fitted to the measured shifts of 16 sites. In our tests that line put InSb itself at +0.47 mm/s, and not at zero. How well it ranks similar crystals hasn't been tested.", "Spin–orbit coupling is left out, which can move the gradients at and beside Bi, Sb and Te. In our tests it moved some heavy elements' by next to nothing, and Bi's in Bi₂Se₃ by over half.", "The remaining notes are on the crystal's structure and ground state.", "The ground state's two gaps alone don't show whether spin–orbit coupling has inverted the bands.", "Without spin–orbit coupling, the gap in r²SCAN+rVV10 of a compound of Pb, Bi or Po can be far wider than the real one, as it is in PbTe and Bi₂Te₃.", "With spin–orbit coupling a gap in r²SCAN+rVV10 is usually too narrow, unless the bands are inverted, so it needn't be nearer the real one than the gap without."], "values": {"sites": {"Sb": {"isomer_shift_mm_per_s": -6.14, "quadrupole_coupling_mm_per_s": 0.15, "Vzz_1e21_V_per_m2": -0.33, "asymmetry": 0.1, "Vzz_axis": "at 84° to its shortest bond (to Te)"}}}, "structure": {"cell": {"a": 7.521, "b": 4.338, "c": 10.715, "beta": 103.49}, "sites": [["Bi", "2m", 0.3964, 0, 0.1946], ["Sb", "2n", 0.1015, 0.5, 0.8087], ["Te", "1a", 0, 0, 0], ["Te", "1e", 0.5, 0.5, 0], ["Te", "2m", 0.207, 0, 0.6467], ["Te", "2n", 0.2762, 0.5, 0.3593]], "relaxed_in": "r²SCAN+rVV10", "starting_structure": "an ordered model of a disordered alloy, made by putting other elements into a structure from the Materials Project or the Crystallography Open Database and relaxing it with the learned potential PET-OMat"}, "ground_state": {"method": "r²SCAN+rVV10", "program": "dft", "energy_above_hull_meV_per_atom": 0, "magnetic_order": "none"}, "notes_on_the_results": {"notes": ["By Löwdin's projections, Sb's valence shell holds 1.93 s and 2.75 p electrons, of which the p orbital along the axis of Vzz holds 0.92 electrons, and the two across it 0.91 each on average. These counts move charge from anions to cations, so they compare only between sites with like neighbours, and to about 0.03 electron. In our tests an imbalance of under 0.2 electron followed the gradient poorly. In a few test crystals an s electron was worth about −19 mm/s of shift, and a p electron +1."]}, "run_times": {"this_property": ["r²SCAN+rVV10 single point with electric field gradients (10 atoms, 120 k-points): 8 s on 16 vCPUs (AMD EPYC).", "r²SCAN+rVV10 single point (10 atoms, 120 k-points): 10 s on 16 vCPUs (AMD EPYC).", "Together these used 4.8 vCPU-minutes."]}}